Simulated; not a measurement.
{"formula": "Sr2YAlTe5", "space_group": "Cmc2_1", "property": "large polarons", "method": {"name": "r²SCAN+rVV10, by Fröhlich's model and Feynman's solution of it, from the band masses, the Born charges and the vibrations at Γ, with the response to a field in r²SCAN", "program": "dft", "known_error": "In our tests on six simple semiconductors and halides, the electrons' coupling lay within 20% of the value that follows from measurements in five (listed by Devreese, arXiv:cond-mat/0004497) and was half of it in CuCl (whose measured phonon we took from memory), and holes, edges of d or f bands and compounds of Pb, Bi or Po weren't tested."}, "notes": ["Spin–orbit coupling is left out. Where an edge is made of the levels of Te, other than s levels, it can change that carrier's mass severalfold, and the other values change with the mass.", "Masses are in electron masses, at the polar phonons' energy from each band edge, and α is the Fröhlich coupling. The model leaves out short-range forces, which can trap a carrier whatever its α.", "Here k is in the reciprocal vectors of the cell that is given.", "The remaining notes are on the crystal's structure and ground state.", "The gap in r²SCAN+rVV10 is typically 20 to 30% too narrow, by our tests.", "With spin–orbit coupling a gap in r²SCAN+rVV10 is usually too narrow, so it needn't be nearer the real one than the gap without."], "caution": "Some of these results are doubtful; see the notes after them.", "values": {"electron_frohlich_coupling": 1.47, "electron_polaron_binding_meV": 26, "electron_polaron_mass_m_e": 0.57, "hole_frohlich_coupling": 1.75, "hole_polaron_binding_meV": 32, "hole_polaron_mass_m_e": 0.93, "mean_longitudinal_polar_phonon_meV": 18}, "structure": {"cell": {"a": 4.361, "b": 19.802, "c": 13.788}, "sites": [["Sr", "4a", 0, 0.1196, 0], ["Sr", "4a", 0, 0.1237, 0.3566], ["Y", "4a", 0, 0.2044, 0.6563], ["Al", "4a", 0, 0.4393, 0.255], ["Te", "4a", 0, 0.0429, 0.6451], ["Te", "4a", 0, 0.2945, 0.0046], ["Te", "4a", 0, 0.3124, 0.3172], ["Te", "4a", 0, 0.3554, 0.6767], ["Te", "4a", 0, 0.5014, 0.4177]], "relaxed_in": "r²SCAN+rVV10", "starting_structure": "a calculated one from the Alexandria database"}, "ground_state": {"method": "r²SCAN+rVV10", "program": "dft", "energy_above_hull_meV_per_atom": 9, "magnetic_order": "none"}, "notes_on_the_results": {"notes": ["ε∞ is 6.99 and ε₀ is 14.0, and 1/ε∞ − 1/ε₀, as a mean over directions, is 0.0717. The longitudinal polar modes that screen most lie between 7 and 34 meV. One mean stands for them only roughly.", "Electrons, at the zone-boundary point k = (0, 1, 0): the conductivity mass is 0.42, and α uses ⟨√m⟩² = 0.49. Summed over the polar modes, α is 1.47, and with a mean phonon of 18 meV the length √(ħ/2mω) is 21.0 Å. The polaron is bound by 26.5 meV, and its mass is 0.57. With the band's anisotropy, the coupling is taken to add to the polaron's mass as α = 1.71 would in a round band. By direction and band, the masses run from about 0.22 to 1.5 or more, so one mass stands for them only roughly.", "Holes, at Γ: the conductivity mass is 0.53, and α uses ⟨√m⟩² = 0.73. Summed over the polar modes, α is 1.75, and with a mean phonon of 18 meV the length √(ħ/2mω) is 17.1 Å. The polaron is bound by 31.9 meV, and its mass is 0.93. With the band's anisotropy, the coupling is taken to add to the polaron's mass as α = 2.74 would in a round band. By direction and band, the masses run from about 0.18 to 2.4 or more, so one mass stands for them only roughly.", "With so narrow a calculated gap, ε∞ and a light band's mass can be far off, and the polarons' values with them."]}, "run_times": {"this_property": ["r²SCAN+rVV10 finite-difference Γ-point phonons with their ground state (18 atoms, 24 k-points): 5.8 min on 16 vCPUs (Intel Xeon).", "r²SCAN DFPT permittivity and Born charges with their ground state (18 atoms, 24 k-points, 162-point k-mesh for the density and further k-points of its own for the field's response): 5.2 min on 16 vCPUs (Intel Xeon).", "r²SCAN+rVV10 single point with band energies, 2 runs (18 atoms, 20 k-points, bands at 56 k-points): 45 to 47 s each on 16 vCPUs (Intel Xeon).", "Together these used 3.3 vCPU-hours."]}}